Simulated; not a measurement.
{"formula": "Ba5Rh", "space_group": "Pmma", "property": "electric field gradients and quadrupole couplings", "method": {"name": "r²SCAN", "program": "dft", "known_error": "In our tests on 74 crystals, none a known magnet or with a U, 83 quadrupole couplings lay typically 10% from the measured ones, but small ones can be far off, and in four salts with nearly degenerate d orbitals Fe's Mössbauer splittings were mostly 1.6 to 3 times too large."}, "notes": ["The gradients are for atoms at rest. Vzz is the tensor's principal value of largest size. A coupling is the size of eQVzz/h, for the isotope's tabulated quadrupole moment Q (Stone, IAEA, INDC(NDS)-0833, 2021). A site's number counts its element's sites in the structure's order.", "The remaining notes are on the crystal's structure and ground state.", "r²SCAN can give a metal moments that are too large, or that the real one lacks, and can choose the wrong order."], "caution": "Some of these results are doubtful; see the notes after them.", "values": {"sites": {"Ba1": {"Vzz_1e21_V_per_m2": -6.08, "asymmetry": 0.41, "isotope": "137Ba", "quadrupole_coupling_size_MHz": 34.7, "highest_NQR_line_MHz": 17.8}, "Ba2": {"Vzz_1e21_V_per_m2": -2.9, "asymmetry": 0.94, "isotope": "137Ba", "quadrupole_coupling_size_MHz": 16.5, "highest_NQR_line_MHz": 9.41}, "Ba3": {"Vzz_1e21_V_per_m2": 5.24, "asymmetry": 0.22, "Vzz_axis": "along a", "isotope": "137Ba", "quadrupole_coupling_size_MHz": 29.9, "highest_NQR_line_MHz": 15.1}, "Ba4": {"Vzz_1e21_V_per_m2": 5.8, "asymmetry": 0.19, "isotope": "137Ba", "quadrupole_coupling_size_MHz": 33.1, "highest_NQR_line_MHz": 16.6}, "Rh": {"Vzz_1e21_V_per_m2": 3.67, "asymmetry": 0.47}}}, "structure": {"cell": {"a": 12.42, "b": 4.587, "c": 10.715}, "sites": [["Ba", "2a", 0, 0, 0], ["Ba", "2e", 0.25, 0, 0.3738], ["Ba", "2f", 0.25, 0.5, 0.0245], ["Ba", "4j", 0.094, 0.5, 0.6931], ["Rh", "2e", 0.25, 0, 0.8376]], "relaxed_in": "r²SCAN", "starting_structure": "a calculated one from the Alexandria database"}, "ground_state": {"method": "r²SCAN", "program": "dft", "energy_above_hull_meV_per_atom": 92, "magnetic_order": "ferrimagnetic"}, "notes_on_the_results": {"notes": ["At Rh, a coarser mesh of k-points may change the gradient by up to a quarter, or by 0.04 × 10²¹ V/m² where it is small.", "The gradients are those of the magnetic state, whose order, uneven filling of the orbitals or slight distortion can give a site a gradient or an asymmetry that the structure's symmetry forbids. Where it makes a site's atoms differ, the largest is given. Vzz runs from −2.90 to +2.80 at Ba2, from +5.00 to +5.24 at Ba3 and from +4.38 to +5.80 at Ba4. An NQR line leaves out the hyperfine field of that order, which would split it.", "Where the asymmetry is near 1, Vzz's sign and axis say little.", "The remaining notes are on the crystal's structure and ground state.", "Another structure of this formula, one built by analogy with a form of Ca₅Rh, in space group Pnma, lies 6 meV per atom below the crystal.", "In its magnetic order, a distortion strains the crystal by up to 0.3% and shifts atoms by up to 0.04 Å, which is averaged out in the structure that is given."]}, "run_times": {"this_property": ["r²SCAN single point with electric field gradients, with its SCF unconverged, 4 runs (24 atoms, spin-polarised): from 19 min (72 k-points) to 70 min (162 k-points) on 16 vCPUs (Intel Xeon), summing to 2.5 h.", "r²SCAN single point with electric field gradients, 2 runs (24 atoms, spin-polarised): 31 min (72 k-points) and 48 min (162 k-points) on 32 vCPUs (Intel Xeon).", "Together these used 83 vCPU-hours."]}}